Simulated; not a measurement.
{"formula": "CsH4I3", "space_group": "C2/m", "property": "effective masses", "method": {"name": "r²SCAN+rVV10 without spin–orbit coupling or phonons, as the bare bands' conductivity masses, averaged over each edge's carriers at 300 K", "program": "The DFT code and BoltzTraP2 26.3.1", "known_error": "In our tests against HSE06 with spin–orbit coupling, r²SCAN's mean masses were 8% off for the electrons of 12 semiconductors and 13% off for the holes of nine, which were mostly too light."}, "notes": ["The layers lie in the bc plane.", "A carrier's mass is the harmonic mean over directions.", "The distance to the next band is the least at one k-point, among the states within 0.1 eV of the edge.", "Spin–orbit coupling on its heavy atoms can change the masses markedly.", "Values are capped at 50 mₑ. A heavier mass is only rough, and the interpolation's noise can make it far too light.", "Coordinates of k are in the reciprocal axes of the conventional cell.", "The remaining notes are on the crystal's structure and ground state.", "The gap in r²SCAN+rVV10 is typically 20 to 30% too narrow, by our tests.", "With spin–orbit coupling a gap in r²SCAN+rVV10 is usually too narrow, so it needn't be nearer the real one than the gap without."], "values": {"electron_mass_mₑ": 0.82, "electron_masses_by_direction_mₑ": {"at 20° from [101]": 0.3, "along b": 2.7, "at 27° from c": "over 50"}, "electron_mass_within_layers_mₑ": 1.9, "electron_density_of_states_mass_mₑ": 3.1, "effective_density_of_conduction_states_at_300_K_per_cm3": 1.4e+20, "conduction_bottom_at": "zone-boundary point k = (0, 0, 0.5)", "distance_to_the_next_conduction_band_eV": 2.6, "hole_mass_mₑ": 1.4, "hole_masses_by_direction_mₑ": {"at 17° from [101]": 0.7, "along b": 1.5, "at 24° from c": 11}, "hole_mass_within_layers_mₑ": 2.1, "hole_density_of_states_mass_mₑ": 2.0, "effective_density_of_valence_states_at_300_K_per_cm3": 6.9e+19, "valence_top_at": "Γ", "distance_to_the_next_valence_band_eV": 0.31}, "structure": {"cell": {"a": 16.352, "b": 5.167, "c": 6.003, "beta": 104.73}, "sites": [["Cs", "2a", 0, 0, 0], ["H", "4i", 0.1648, 0, 0.474], ["H", "4i", 0.1881, 0, 0.3819], ["I", "2d", 0, 0.5, 0.5], ["I", "4i", 0.3444, 0, 0.121]], "relaxed_in": "r²SCAN+rVV10", "starting_structure": "a calculated one from the Alexandria database"}, "ground_state": {"method": "r²SCAN+rVV10", "program": "dft", "energy_above_hull_meV_per_atom": 31, "magnetic_order": "none"}, "notes_on_the_results": {"notes": ["Electrons, whose edge lies at the zone-boundary point k = (0, 0, 0.5): 0.30 mₑ at 20° from [101], 2.72 along b and 350 at 27° from c, with a harmonic mean of 0.82. Within the layers the mass runs from 1.52 mₑ along c to 2.72 along b, with a harmonic mean of 1.95. Their density-of-states mass, with all bands and valleys, is 3.09 mₑ. At the edge's own wavevector, the next band lies 3.40 eV higher. Among the states within 0.1 eV of the edge, that vertical distance falls to about 2.60 eV."]}, "run_times": {"this_property": ["r²SCAN+rVV10 single point with band energies, 5 runs (8 atoms, 36 k-points): from 4 s (bands at 70 k-points) to 9 s (bands at 320 k-points) on 16 vCPUs, summing to 38 s.", "BoltzTraP2, band interpolation and Boltzmann transport (8 atoms, 4 bands, 583 irreducible k-points): 8 s on 4 vCPUs (AMD EPYC).", "Together these used 11 vCPU-minutes."]}}